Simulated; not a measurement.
{"property": "adsorption energy", "adsorbate": "TiF4", "adsorbate_name": "titanium tetrafluoride", "adsorbate_formula": "F4Ti", "surface": "α-quartz SiO₂(0001) with 9.7 geminal silanols per nm²", "series": ["Adsorption of compounds of Ti on α-quartz SiO₂(0001) with 9.7 geminal silanols per nm², changing the ligands", "Adsorption of the compounds MF4 on α-quartz SiO₂(0001) with 9.7 geminal silanols per nm², changing the central atom M", "Adsorption of TiF4 on hydroxylated SiO₂, changing its form and face"], "definition": "The energy of the slab with one adsorbate, less those of the relaxed clean slab and the free adsorbate, so that a negative one means binding. It has no zero-point, thermal or spin–orbit term.", "method": "Plane-wave PAW DFT, with a dipole correction and Gaussian smearing of 0.01 eV, extrapolated to none. r²SCAN+rVV10 relaxed the slabs at a cutoff of 570 eV with the Γ point. rev-vdW-DF2, RPBE-D3, HSE06-D3 and ωB97M-V are self-consistent single points on those structures, at 510 eV (570 for ωB97M-V). D3 is the dftd3 library's, with zero damping for RPBE and Becke–Johnson damping for HSE06. The free adsorbate is in a box, at Γ. The DFT code's cutoffs are the middle of a smooth edge, and its single points have its search for lower electronic states. The slab's runs have no spin, and that with the adsorbate was tested for a magnetic state.", "slab": "The slab was cut from the bulk crystal, with five planes of Si. Its lowest layers are held at the bulk's places, and their cut bonds are capped with OH. Its top was annealed with the learned potential PET-MAD-S 1.6, and r²SCAN+rVV10 then chose among several forms. Its cell has 35 Si, 84 O and 28 H, and one adsorbate on one side, which is 0.70 per nm².", "search": "The learned potential PET-MAD with D3 and another learned potential proposed poses from 208 starts and 48 further moves. DFT took a few steps in 10 trials, and went on to relax 4. The search was for the whole molecule, and didn't look for its reactions, whose products may lie much lower. Starts were put in contact, so a barrier may lie between the gas and a structure here.", "known_errors": "Against 14 measured energies of small molecules on hydroxylated silica, r²SCAN+rVV10 failed our check. It missed them by 0.51 eV on average (95% of their mean), mostly binding too strongly, and changes between like cases by 0.30 eV (326%). The other methods' errors in the energies were 83% in rev-vdW-DF2, 78% in RPBE-D3, 101% in HSE06-D3 and 93% in ωB97M-V. All but one of those cases set a powder against the best site of a small patch of glass, which has deep hollows and strained Si. They leave out additions across a Si–O bond, by a rule made after the first results. On quartz, the one crystal, r²SCAN+rVV10's error was 5%. None of those adsorbates had F or Ti. In 76 adsorptions of molecules on silicon and, less often, its oxide and nitride, mostly weak ones, the mean differences from our values corrected to CCSD(T) were 8% (0.05 eV) for r²SCAN+rVV10, 10% for rev-vdW-DF2, 12% for ωB97M-V, 15% for RPBE-D3 and 17% for HSE06-D3. In 70 random cases, two searches that were at least as thorough as this one differed by over 0.05 eV in five (by up to 1.2 eV, or about 50%), and in a sixth only one of them found a minimum with the molecule whole. So a lower structure is missed in a few per cent or more. In 25 cases, 1.3 to 2 times the area moved the energy by 0.02 eV on average (1%), and 0.19 at most. In 27 cases on nine crystalline faces, a slab half as thick again moved it by 0.01 eV on average (1%) and 0.08 at most, but on rutile TiO₂(110) the thickness moved it by up to 0.3 eV (12%).", "adsorption_energy_eV": {"r²SCAN+rVV10": -0.92, "rev-vdW-DF2": -0.55, "RPBE-D3": -0.41, "HSE06-D3": -0.75, "ωB97M-V": -0.87}, "agreement": "The 5 functionals agree on the sign. They span 0.51 eV, or 55% of r²SCAN+rVV10's value.", "log10_of_the_desorption_rate_per_s": {"about": "Only an estimate, which takes the binding energy for the barrier. Its prefactor of 1e16 per second is assumed, and could be off by two or three powers of ten. Each 0.1 eV of error in the energy is about another, and r²SCAN+rVV10 mostly binds too strongly, so the true rate is probably higher, and may lie outside the range. A reaction may come first.", "150 °C": {"r²SCAN+rVV10": 5, "range_over_the_functionals": [5, 11]}, "300 °C": {"r²SCAN+rVV10": 8, "range_over_the_functionals": [8, 12]}}, "in_r²SCAN+rVV10": {"geometry": {"about": "A bond here is a distance within 0.4 Å of the sum of two covalent radii, or 0.3 Å with H.", "binding": "Its Ti is bonded to 2 O of the surface. It accepts 1 hydrogen bond.", "bonds_to_the_surface": {"adsorbate Ti (which had bonds to 4 F) to surface O (which had bonds to 1 H and 1 Si)": {"ang": [2.22, 2.26], "bond_index_ICOBI": [0.24, 0.21]}}, "hydrogen_bonds_ang": [{"surface O–H···F": 1.98}], "height_of_its_lowest_F_over_the_outermost_O_ang": 1.2, "its_most_changed_bonds_free_and_adsorbed_ang": {"Ti–F": [[1.748, 1.853], [1.748, 1.804], [1.748, 1.764], [1.748, 1.753]]}, "largest_move_in_the_slab_but_for_H_ang": {"O": 0.2}, "shortest_distance_to_its_periodic_images_ang": 9.46}, "parts_of_the_energy_eV": {"straining_the_slab": 0.79, "straining_the_adsorbate": 0.9, "joining_the_two_in_those_shapes": -2.61}, "rVV10's_term_within_the_whole_eV": -0.26, "bader_charges_e": {"net_on_the_adsorbate's_atoms": -0.12, "at_its_closest_bonds_before_and_after": {"adsorbate Ti (which had bonds to 4 F)": [2.42, 2.47], "surface O (which had bonds to 1 H and 1 Si)": [-1.47, -1.47]}}, "dipole_of_the_free_adsorbate_debye": 0.0, "shift_of_the_vacuum_level_on_adsorption_eV": 0.59, "vibrations": {"about": "Harmonic and unscaled. The slab is fixed but for atoms bonded to the adsorbate (unless 6.5 or more times as heavy as their partner), so some modes are partly the slab's. The zero-point change is with all of it fixed. The adsorbed list has only modes with over 12% of their kinetic energy on the adsorbate, so it may lack the Ti–O stretching against the surface, in which mostly the slab's lighter atom moves. Modes against the surface are rough, and those under 100 cm⁻¹ aren't listed.", "free_per_cm": [801, 798, 798, 707, 214, 213, 213, 188, 188], "adsorbed_per_cm": [751, 732, 706, 674, 569, 310, 286, 270, 257, 235, 226, 195, 182, 120, 110], "change_of_zero_point_energy_on_adsorption_eV": 0.03}, "other_relaxed_structures": [{"binding": "Its Ti is bonded to 2 O of the surface. It accepts 1 hydrogen bond.", "closest_bonds": ["adsorbate Ti (which had bonds to 4 F) to surface O (which had bonds to 1 H and 1 Si), 2.25 Å", "adsorbate Ti (which had bonds to 4 F) to surface O (which had bonds to 1 H and 1 Si), 2.28 Å"], "energy_from_the_same_zero_eV": -0.79}, {"binding": "Its Ti is bonded to 1 O of the surface. It accepts 1 hydrogen bond.", "closest_bonds": ["adsorbate Ti (which had bonds to 4 F) to surface O (which had bonds to 1 H and 1 Si), 2.22 Å"], "energy_from_the_same_zero_eV": -0.71}], "structure": {"about": "In Å, from the slab's nearest atom, with z along the outward normal.", "cell_ang": [[12.878, 0.0, 0.0], [-6.439, 11.153, 0.0], [0.0, 0.0, 26.0]], "adsorbate": ["Ti -3.07 -1.04 0.71", "F -2.67 0.43 1.60", "F -1.31 -1.45 0.30", "F -4.76 -0.63 0.23", "F -3.35 -2.18 2.01"], "nearest_atoms_of_the_slab": ["H 0.00 0.00 0.00", "O -3.42 -2.66 -0.77", "O -2.69 0.14 -1.18", "H -1.72 0.19 -1.25", "H -4.39 -2.76 -0.91", "O 0.30 0.53 -0.76", "O -5.82 -0.93 -2.41", "H -5.27 2.02 -0.75", "O -1.25 -2.50 -2.38", "O -4.33 2.28 -0.83", "Si -2.46 -3.44 -1.86", "O -6.27 -3.09 -1.21", "Si -3.43 1.44 -1.88", "H 1.56 -2.41 -0.98", "Si -7.04 -1.82 -1.87", "O -7.95 -0.94 -0.83", "H -7.62 0.83 -0.93", "H 0.25 -4.29 -0.84", "Si 1.22 -0.28 -1.85", "O -1.67 -4.69 -1.19", "O 1.98 -1.55 -1.19", "O -7.23 1.70 -1.15", "O -4.33 1.04 -3.16", "O 1.21 -4.11 -0.85", "O 0.26 -0.56 -3.13"]}}, "orbital_levels_from_the_vacuum_eV": {"about": "A thin slab's edges differ from a thick crystal's, and may be those of either face. An empty level within 1.2 eV of the vacuum is left out.", "r²SCAN+rVV10": {"clean_slab_over_the_whole_zone": {"highest_filled": -8.37, "lowest_empty": -1.91}, "free_adsorbate": {"highest_filled": -10.9, "lowest_empty": -3.96}, "with_the_adsorbate_on_the_mesh": {"highest_filled": -8.93, "lowest_empty": -3.83, "shares_of_those_on_the_adsorbate": [0.0, 0.96]}}, "HSE06": {"clean_slab_over_the_whole_zone": {"highest_filled": -9.29, "lowest_empty": -1.64}, "free_adsorbate": {"highest_filled": -12.09, "lowest_empty": -3.48}, "with_the_adsorbate_on_the_mesh": {"highest_filled": -9.88, "lowest_empty": -3.29, "shares_of_those_on_the_adsorbate": [0.0, 0.95]}}}, "runs_below": "They are those on the slab with its adsorbate, and any that ran out of memory. The references' had like inputs, and are left out with their warnings. The first steps were stopped after six on purpose, which the DFT code can call a failure.", "run_times": ["relaxations with a learned potential, and not DFT (152 atoms): 31 s on one shared H100.", "search for poses with the learned potential PET-MAD-S 1.6.0 and D3 (152 atoms): 1,332 s on 16 vCPUs (AMD EPYC).", "r²SCAN+rVV10 first steps from several poses in the DFT code, 3 runs (152 atoms): 133 to 347 s each on 8 vCPUs (AMD EPYC, Intel Xeon).", "r²SCAN+rVV10 relaxation, 4 runs (152 atoms): 28 to 228 s each on 8 vCPUs (AMD EPYC).", "r²SCAN+rVV10 forces at displaced structures, for vibrations, in the DFT code (152 atoms): 830 s on 8 vCPUs (AMD EPYC).", "r²SCAN+rVV10 single point, 3 runs (152 atoms): 113 to 197 s each on 8 vCPUs (AMD EPYC).", "rev-vdW-DF2 and RPBE single points (152 atoms): 28 s on 8 vCPUs (AMD EPYC).", "HSE06 single point (152 atoms): 288 s on 8 vCPUs (AMD EPYC).", "ωB97M-V single point (152 atoms): 743 s on 8 vCPUs (AMD EPYC)."]}